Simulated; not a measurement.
{"formula": "Ca4MgNi3Si8O24", "space_group": "C2", "property": "orbital make-up of the electronic states", "method": {"name": "r²SCAN+U (U = 2.4 eV on Ni), with Löwdin's projections of the states", "program": "our DFT code", "known_error": "In our tests on eleven compounds of Cr to Ni, VASP's U, which acts on other orbitals than our DFT code's, gave the d states 1 to 9 points more of the valence edge, in one made the lowest empty state another band's, and moved the d states' centre up by up to 0.4 eV and the anion's p down by up to 0.6 in the five where those were compared, while another choice of orbitals often changes a share by 10 to 60% of itself."}, "notes": ["Our DFT code projects the states on free atoms' orbitals, made orthogonal by Löwdin's method, and our own script averages over energy, so counts and shares are approximate.", "A shell's centre is the mean energy of the middle 80% of its filled states, over all its element's atoms, and its marks are the means around their 10% and 90% points. Its count includes its share of the bonds, so a formally empty shell has one too.", "What a shell has below the lowest energy that is counted, as in the 2s bands of N, O and F, is left out, so its count can be short.", "Energies are from the valence-band top, and states are counted down to −12 eV. A shell may have gaps between its marks, so its centre is a mean and needn't be a level. Weight in a distant band can pull a mark far out, and the centre too.", "The U lowers the filled states of the shell that it acts on and raises the empty ones, so these figures depend on its size.", "The shares of the highest filled and the lowest empty state are means over any states that are degenerate with them. Those within 0.3 eV can differ, since a flatter band nearby can outweigh that state.", "The rest of the states lies in shells that aren't named, such as most elements' outer s, or in no orbital, as between the atoms. Most metals' empty p shells aren't projected on, so their neighbours' counts and shares take in part of that weight.", "The empty d shell of Ca is projected on for the shares, and not for the counts.", "The d shell of Ca is wide enough to take in part of the neighbours' states, so its weight in the filled states can be too high.", "The remaining notes are on the crystal's structure and ground state.", "In our tests on oxides of divalent Mn or Ni, the gap in r²SCAN with a U was mostly too narrow, by up to 1.8 eV.", "r²SCAN+U can choose the wrong magnetic order, or give one to a crystal that really has none."], "values": {"filled_shells": {"Ni 3d": {"electrons_per_atom": 8.2, "centre_eV": -1.97, "lower_mark_eV": -4.8, "upper_mark_eV": -0.4}, "Si 3p": {"electrons_per_atom": 0.9, "centre_eV": -4.86, "lower_mark_eV": -7.4, "upper_mark_eV": -1.9}, "O 2p": {"electrons_per_atom": 5.2, "centre_eV": -3.08, "lower_mark_eV": -6.3, "upper_mark_eV": -0.8}}, "shares_within_0.3_eV_of_the_valence_band_top_percent": {"O 2p": 68, "Ni 3d": 28, "Si 3p": 1, "Ca 3d": 1, "the rest": 3}, "shares_within_0.3_eV_of_the_conduction_band_bottom_percent": {"Ni 3d": 85, "O 2p": 8, "Si 3p": 2, "Ca 3d": 1, "the rest": 4}, "shares_of_the_highest_filled_state_percent": {"O 2p": 76, "Ni 3d": 20, "Si 3p": 1, "the rest": 3}, "shares_of_the_lowest_empty_state_percent": {"Ni 3d": 84, "O 2p": 7, "Si 3p": 2, "Ca 3d": 1, "the rest": 7}}, "structure": {"cell": {"a": 9.764, "b": 8.893, "c": 10.487, "beta": 105.93}, "sites": [["Ca", "2a", 0, 0.0013, 0], ["Ca", "2b", 0, 0.0004, 0.5], ["Ca", "4c", 0.001, 0.4039, 0.7484], ["Mg", "2a", 0, 0.6121, 0], ["Ni", "2b", 0, 0.6123, 0.5], ["Ni", "4c", 0.0001, 0.7937, 0.7501], ["Si", "4c", 0.2133, 0.1093, 0.7604], ["Si", "4c", 0.2129, 0.11, 0.2606], ["Si", "4c", 0.2131, 0.2958, 0.5109], ["Si", "4c", 0.2128, 0.2965, 0.0103], ["O", "4c", 0.1161, 0.616, 0.6965], ["O", "4c", 0.1159, 0.7897, 0.4464], ["O", "4c", 0.1163, 0.7901, 0.9469], ["O", "4c", 0.1159, 0.6149, 0.1962], ["O", "4c", 0.138, 0.4536, 0.9648], ["O", "4c", 0.1397, 0.4539, 0.4654], ["O", "4c", 0.1397, 0.9518, 0.215], ["O", "4c", 0.1394, 0.9516, 0.7145], ["O", "4c", 0.1487, 0.1846, 0.3779], ["O", "4c", 0.1489, 0.1843, 0.8776], ["O", "4c", 0.1489, 0.2211, 0.1277], ["O", "4c", 0.1487, 0.2211, 0.6279]], "relaxed_in": "r²SCAN+U (U = 2.4 eV on Ni)", "starting_structure": "a calculated one from the Materials Project"}, "ground_state": {"method": "r²SCAN+U", "program": "our DFT code", "energy_above_hull_meV_per_atom": 0, "magnetic_order": "antiferromagnetic"}, "run_times": {"this_property": ["Our DFT code, r²SCAN+U single point with density of states, 2 runs (80 atoms, 3×3×3 k-mesh, 252-point k-mesh for the density of states, spin-polarised): 17 to 19 min each on 16 vCPUs (AMD EPYC).", "Of these, the runs added for the analysis of the shells (methods run: r²SCAN+U) used 5.2 vCPU-hours.", "Of these, the runs added for the analysis of the band edges (methods run: r²SCAN+U) used 4.4 vCPU-hours.", "A calculation may also rest on runs that weren't added for it."]}}